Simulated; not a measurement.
{"formula": "Rb2NbS3", "space_group": "P-1", "property": "refractive index and optical absorption", "method": {"name": "r²SCAN+rVV10 by independent particles, moved to HSE06's gap, without excitons, local fields, phonons or spin–orbit coupling", "program": "dft", "known_error": "In our tests on 54 crystals with direct gaps over 1.2 eV, it missed the refractive index measured below the gap by 3% on average, while Abbe numbers were about a quarter too high, and absorption near the edge was often only half the measured."}, "notes": ["The onsets share the error of HSE06's gap. In our tests on 150 semiconductors to which it gave 1 to 4 eV, HSE06 missed the measured gap by 0.3 eV on average, and was up to about 1 eV too narrow in ionic ones.", "Coordinates of k are in the reciprocal axes of the conventional cell.", "The remaining notes are on the crystal's structure and ground state.", "The gap in r²SCAN+rVV10 is typically 20 to 30% too narrow, by our tests."], "values": {"refractive_index_at_long_wavelengths": 2.1, "electronic_permittivity": 4.4, "refractive_index_at_589_nm": 2.33, "refractive_index_at_589_nm_by_polarisation": {"at 7° from a": 2.15, "nearly perpendicular to the ac plane": 2.28, "at 27° from c": 2.54}, "birefringence_at_long_wavelengths": 0.225, "birefringence_at_589_nm": 0.385, "abbe_number": null, "onset_of_direct_absorption_at_1_per_μm_eV": 2.15, "onset_above_band_gap_eV": 0.2, "onset_of_direct_absorption_at_10_per_μm_eV": 3.68, "direct_absorption_at_589_nm_per_μm": 0, "efficiency_of_an_ideal_solar_cell_0.5_μm_thick_by_direct_absorption_percent": 15.1}, "structure": {"cell": {"a": 7.019, "b": 7.513, "c": 8.509, "alpha": 74.02, "beta": 68.73, "gamma": 65.91}, "sites": [["Rb", "2i", 0.083, 0.1946, 0.1464], ["Rb", "2i", 0.3393, 0.5659, 0.3075], ["Nb", "2i", 0.3748, 0.053, 0.6714], ["S", "2i", 0.16, 0.3676, 0.7219], ["S", "2i", 0.2708, 0.944, 0.4881], ["S", "2i", 0.3921, 0.823, 0.9093]], "relaxed_in": "r²SCAN+rVV10", "starting_structure": "a calculated one from the Open Quantum Materials Database"}, "ground_state": {"method": "r²SCAN+rVV10", "program": "dft", "energy_above_hull_meV_per_atom": 31, "magnetic_order": "none"}, "notes_on_the_results": {"notes": ["Every transition is moved up by 0.73 eV, which makes the least direct gap 2.15 eV, as in HSE06. The band gap in HSE06 is 1.94 eV, and without phonons nothing is absorbed between the two.", "The transition across r²SCAN+rVV10's least direct gap, at the zone-boundary point k = (0.5, 0.5, 0.5), is weak: its Kane energy 2|p|²/m is 0.06 eV, as a mean over polarisations. The first transition at that point whose mean Kane energy is 1 eV or more lies 1.84 eV higher.", "Some polarisation reaches 1 per μm at 2.15 eV, and each has done so by 2.46 eV. But they don't all reach it at once until 2.70 eV.", "Up to 9 eV, the mean ε₂, smoothed by 0.1 eV, has 7 peaks, of which the lowest in energy and the most prominent are 0.67 at 2.7 eV, 4.2 at 4.0 eV, 6.5 at 4.5 eV and 4.6 at 6.6 eV.", "The mean index rises by 0.0970 from 656 to 486 nm, for an Abbe number of 13.8, which doesn't count, since the crystal absorbs at or near those wavelengths.", "Sunlight (AM1.5G) offers 15.9 mA/cm² above the band gap of 1.94 eV, of which a film 500 nm thick on a mirror, with no reflection at its front, absorbs 10.0 by direct transitions. With only the radiative loss of a perfect absorber with that gap, a film's efficiency would be 15.1%."]}, "run_times": {"this_property": ["HSE06 single point with band energies (12 atoms, 48 k-points, bands at 7 k-points): 14 s on 32 vCPUs (AMD EPYC).", "r²SCAN+rVV10 single point with independent-particle optics (12 atoms, 48 k-points, 125 bands, k·p interpolation between the k-points): 13 s on 16 vCPUs (AMD EPYC).", "r²SCAN+rVV10 single point with independent-particle optics (12 atoms, 48 k-points, 1 k-point for the optics, 30 empty bands): 20 s on 16 vCPUs (Intel Xeon).", "Together these used 16 vCPU-minutes."]}}